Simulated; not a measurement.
{"film": "amorphous In–Hf–Zn oxide (In:Hf:Zn = 3:1:2)", "defect": "one added H", "series": "Added H atoms in amorphous In–Hf–Zn oxide (In:Hf:Zn = 3:1:2), from site to site", "method": "Plane-wave PAW DFT in our DFT code, at the one k-point (¼, ¼, ¼) and at the film's own fixed lattice. r²SCAN found the structures, with the middle of a smooth cutoff at 330 eV in the searches and then at 540 eV. HSE06, DD-PBE0 and HISS are single points at those structures, at 510 eV. DD-PBE0 has 1/ε∞ = 0.251 of exact exchange, by the film's calculated ε∞, and HISS is a double range-separated hybrid. An even number of electrons was relaxed without spin, and then tested for a lower magnetic state in r²SCAN, but in the hybrids only at saddles with a narrow gap. \"HSE06, relaxed\" is no single point, but has each structure converged again in HSE06. At each charge DFT relaxed starting structures about the site, and for a full shell that stayed there a learned potential proposed more. The lowest form at the site was taken, which needn't be the lowest in the cell. Where hops were searched, it then settled, step by step, into any lower minimum that it reaches with its electrons kept, either over less than 0.2 eV or, if that minimum is no hop away, by a way no higher than its lowest hop. Values are for the settled form unless they say otherwise. H was searched throughout one sphere, of radius 3.5 Å about an O, so its forms lie at different places. At +1 it's a hydroxyl. At −1 it was searched as H⁻ on metal, and separately as a hydroxyl beside two electrons that metals trap within 4.2 Å of the H, and a level takes the lower of those in each method unless it says otherwise. That second search mostly began by drawing two metals together as the O between them made way, or by making room for a lone pair on any Sn, Sb or Ge. It had no learned potential, hops or settling, so how fast its form arises is unknown, and charge 0 wasn't started from it. A formation energy has the Fermi level at the conduction edge, counts O from ½O₂ and H from ½H₂ at rest, and has Kumagai and Oba's correction for a charge's images. A level (q/q′) is the Fermi level at which those charges tie. Levels are counted from the same method's conduction edge in the perfect cell, with its atoms at rest, so a negative one is in the gap and a positive one in the band. That edge is at Γ, from a 2×2×2 mesh. Electrons that spread over more than a quarter of the atoms are the band's, and give no value. Atoms' shares and charges, lengths and harmonic wavenumbers are r²SCAN's. A free energy adds the ideal gas and three modes for each atom that comes or goes, and no other change in the film's vibrations or edges. To see whether the glass itself had relaxed, each full shell's form was undone, with any missing O put back in the best of up to 25 holes. A form one hop away wasn't, and may include such a gain. It's the end of one of the lowest few hops, and others may end lower. A metal counts as bonded to O and to H within 2.65 and 2.45 Å for In, 2.75 and 2.45 Å for Hf and 2.5 and 2.25 Å for Zn. A bond to O is broken or made if it passes that by 0.15 Å on both sides. Coordinates are in Å from the O, the vacant site, the H or the middle of two H.", "film's_making": "The film is modelled by 6 cubic and periodic cells of 145 atoms, with no surface and no hydrogen of their own. They're fully oxidised (In at +3, Hf at +4, Zn at +2), so no cation dopes them, and they have no carriers. A learned potential cooled each from a melt, at 30 K/ps from 1,900 to 700 K, at no pressure. Its cations began mixed at random, and cells so small can't show whether they would separate. 1 more of this film's cells was dropped for beginning to crystallise. r²SCAN relaxed the cells to zero pressure, though a cube keeps a shear stress, mostly of 1 to 2 GPa, and aged them: it put a vacancy (neutral, and +2) or a proton at each O, or a hydride beside each metal atom, relaxed, undid that and relaxed again, and kept forms that were over 0.04 eV lower with no O–O or metal–metal bond. A wider search can still find lower ones. A sputtered or ALD film isn't made so, and its structure may differ.", "known_errors": "A random sample of defects was repeated, across some tens of amorphous oxides of In or Sn with various other cations. At the same structures, 34 r²SCAN levels differed in VASP by 0.03 eV, and 70 formation energies by 0.05 (root mean squares; 2 and 4% of the gap). From each method's conduction edge, 136 levels lay on average 0.53 eV higher in r²SCAN than in the RPA with G₀W₀'s edge, and 0.38 higher in HSE06 (20 and 14% of G₀W₀'s gap). DD-PBE0's and HISS's differed from the RPA's by 2 and 4% of it (root mean squares), though their gaps are 19 and 23% wider. None of those was a one-electron level, or that of a hydroxyl's own search. At 16 sites in ten oxides with other cations than In, Ga and Zn, about 50% more starts were added to r²SCAN's search for a hydroxyl at −1. Fourteen kept their energy within 0.05 eV. One came out 0.09 eV higher, and one 0.74 lower, which lowers its level by about a third of r²SCAN's gap. The following tests are of the same methods in amorphous In–Ga–Zn oxides. At 34 sites r²SCAN's search was repeated with twice the effort and another seed. Of their 60 forms, 49 kept their energy within 0.05 eV. Seven came out lower, by up to 0.4 eV (about 30% of r²SCAN's gap), and four higher, by up to 0.75. Forms in five compositions were relaxed again in cells eight times as large, in r²SCAN at the lower cutoff and with no new search. Some bare vacancies then gave their electrons to the band, and fell by 0.4 to 1.5 eV (30% of r²SCAN's gap or more), so the small cell can hold forms that a film wouldn't. They were all three neutral ones whose filled level lay within 0.3 eV of the conduction edge, three of 13 from there to 0.7, and seven of nine at +1 within 0.6, but none of 13 deeper forms. With electrons kept at the defect, 39 levels moved by 0.05 eV (root mean square; 4% of that gap), and 81 formation energies by 0.06, but 20 others, in which more than five atoms move over 0.5 Å, by 0.18 (15%). Those tests were made before the hydroxyl was searched at −1. With about twice the starts its energy stayed within 0.05 eV at 17 of 24 sites, fell at six, by up to 0.3 eV (about 25% of r²SCAN's gap), and rose at one, by 0.4. A site then also starts from the whole cell's other minima, which lowered about one in eight, by a median of 0.3 eV and up to 1.2. Others may be missed by as much. In cells eight times as large, 20 forms with two electrons trapped beside one H were relaxed again too. Five of the nine whose filled level lay over r²SCAN's conduction edge or within 0.3 eV of it gave them to the band, but none of 11 deeper ones. With their electrons kept, their levels moved by 0.05 eV (root mean square; 3% of r²SCAN's gap). With the hydroxyl, 13 r²SCAN levels differed in VASP by 0.02 eV (2% of the gap), and 11 lay on average 0.57 eV over the RPA's, HSE06's 0.36 over, DD-PBE0's 0.04 under and HISS's 0.06 over (19, 12, 1 and 2% of G₀W₀'s gap). The correction for images puts its whole charge at the H, which by a model of two point charges lowers its level by about 0.02 eV.", "lab_check": "Nothing that this method gives for defects in this film has been checked against measurements. Against six measured amorphous oxides with Sn or Mg, HSE06's gaps were on average 31% too narrow, and HISS's and DD-PBE0's 12 and 15% off (root mean squares). What follows is of the same method in oxides of In, Ga and Zn alone. We found no measured thermodynamic level or formation energy of this defect in an amorphous film, so those and their trends with composition are unchecked. r²SCAN and HSE06 make H a shallow donor in crystalline ZnO, In₂O₃ and β-Ga₂O₃, as H or muonium is observed to be, while DD-PBE0 and HISS put its (+1/−1) level 0.3 eV under β-Ga₂O₃'s conduction edge. In dense amorphous InGaZnO₄ each method makes the lowest H⁺ stabler than the lowest H⁻ up to the conduction edge, in all eight cells, and in HSE06 no neutral atom was stable at any of 58 sites, as measured carriers and muons imply. A hydroxyl beside two trapped electrons, which was searched after that check, is stabler than the cell's lowest H⁺ at the edge in one of them in DD-PBE0 and HISS, and in none in r²SCAN or HSE06. With no bar set, H⁻'s filled level there (at the 50 or so sites where it stood out from the valence band) was on average 27% shallower in HSE06 than a measured state that grows with H but may be OH's, and 3 to 6% deeper in HISS and DD-PBE0. Five of hydrogen's harmonic wavenumbers in crystalline ZnO and In₂O₃ were 5.3% from measured ones in r²SCAN (root mean square, with the stretches' anharmonicity taken out), which just misses our bar of 5%. HSE06's gap of amorphous InGaZnO₄ is 21% under measured ones, and DD-PBE0's and HISS's are 8 to 9% over.", "cell": {"atoms": "In30 Hf10 Zn20 O85", "side_Å": 12.27, "film's_density_g/cm³": 7.16}, "site": "cell 4, site 89, an O that was chosen at random, apart from its cell's others", "cell's_gap_eV": {"r²SCAN": 1.33, "HSE06": 2.31, "DD-PBE0": 3.03, "HISS": 3.18, "HSE06, relaxed": 2.39}, "calculated_static_permittivity_in_the_correction": 17.2, "charges": [{"charge": "+1", "starting_structures": "58, of which 6 went to another place or bonding", "hydrogen_is": "a hydroxyl", "hydrogen": [{"nearest_O_Å": 1.007, "next_O_Å": 1.62, "between_those_O_Å": 2.6, "nearest_O's_metals": "Zn at 2.04 Å (5 O), Hf at 2.08 Å (6 O)", "Bader_charge_e": 0.62}], "from_the_chosen_site_Å": 2.89, "film's_change": {"furthest_move": "O by 1.37 Å", "move_over_0.5_Å": "4 O and 1 Zn", "bonds_broken": "1 Hf–O and 4 Zn–O", "bonds_made": "2 In–O and 1 Zn–O"}, "atoms_within_3.5_Å_xyz": "H 0.00 0.00 0.00; O 0.17 -0.51 0.85; O 0.10 0.69 -1.46; Zn 1.05 -0.95 -1.88; Zn -0.30 -2.48 0.56; Hf 0.89 0.81 2.29; O -0.17 -2.46 -1.50; Zn -2.84 -0.29 0.41; O -2.27 1.23 1.35; Zn 1.14 2.28 -1.52; O 2.70 0.81 1.10; O 2.83 -1.05 -1.04; O -2.41 -2.14 0.24; O -2.86 -0.32 -1.59; In -1.50 0.79 -2.83; In 2.92 -1.49 1.11; O 0.27 2.66 2.20", "H's_wavenumbers_cm⁻¹": [2875, 1214, 915], "formation_energy_eV": {"r²SCAN": -0.93, "HSE06": -0.73, "DD-PBE0": -0.42, "HISS": -0.39, "HSE06, relaxed": -0.71}, "of_which_the_images'_correction_in_r²SCAN_eV": 0.08, "to_add_for_a_free_energy_eV": {"for its H, against 0.05 bar of H₂": {"100 °C": 0.43}}}, {"charge": "0", "searched_without": "any start from the hydroxyl beside trapped electrons, which with one electron may be a form too, and the lowest", "starting_structures": "2, of which 1 trapped their charge elsewhere in the film and 1 gave electrons to the conduction band", "no_form": "r²SCAN found none here, and the hybrids weren't tried."}, {"charge": "−1", "searched_as": "H⁻ on metal", "starting_structures": "45, of which 10 went to another place or bonding and 14 gave electrons to the conduction band", "hydrogen_is": "H on metal", "hydrogen": [{"nearest_O_Å": 2.592, "its_metals": "Zn at 1.70 Å (4 O), Zn at 1.74 Å (4 O)", "Bader_charge_e": -0.48}], "from_the_chosen_site_Å": 3.06, "film's_change": {"furthest_move": "O by 2.40 Å", "move_over_0.5_Å": "4 O", "bonds_broken": "1 In–O and 4 Zn–O", "bonds_made": "2 In–O and 1 Zn–O"}, "atoms_within_3.5_Å_xyz": "H 0.00 0.00 0.00; Zn 0.14 1.69 0.11; Zn 0.06 -0.48 -1.67; Zn 2.15 -0.48 1.33; O -0.66 -2.27 -1.07; In -0.84 -2.44 1.02; O 1.27 -2.21 1.20; O 0.39 1.54 -2.33; O 1.99 1.93 0.57; Zn -0.51 0.58 2.85; O -0.94 2.15 1.93; O -1.49 2.65 -0.55; O -1.55 -1.03 2.48; O -1.77 -0.19 -2.58; O 1.43 0.39 2.94; O -3.34 0.23 0.12; O 1.56 -1.04 -2.88; O 3.43 -0.40 -0.23", "H's_wavenumbers_cm⁻¹": [1423, 1076, 528], "highest_filled_Kohn–Sham_level_with_over_8%_on_H,_where_near_or_over_the_valence_edge_eV": {"r²SCAN": -1.41, "HSE06": -2.38, "DD-PBE0": -3.09, "HISS": -3.18, "HSE06, relaxed": -2.4}, "formation_energy_eV": {"r²SCAN": 0.37, "HSE06": 0.3, "DD-PBE0": -0.04, "HISS": -0.07, "HSE06, relaxed": 0.26}, "of_which_the_images'_correction_in_r²SCAN_eV": 0.07, "to_add_for_a_free_energy_eV": {"for its H, against 0.05 bar of H₂": {"100 °C": 0.3}}}, {"charge": "−1", "searched_as": "a hydroxyl beside two trapped electrons", "starting_structures": "95, of which 48 gave electrons to the conduction band, 14 went to another place or bonding and 13 trapped their charge elsewhere in the film", "hydrogen_is": "a hydroxyl", "hydrogen": [{"nearest_O_Å": 0.992, "next_O_Å": 1.72, "between_those_O_Å": 2.69, "nearest_O's_metals": "In at 2.15 Å (5 O), In at 2.20 Å (5 O), Hf at 2.33 Å (7 O)", "Bader_charge_e": 0.61}], "trapped_electrons": {"of_the_highest_filled_level": "In with 3 O has 33% (and gains 0.94 e), In with 5 O has 7% (and gains 0.13 e)", "closest_of_those_metals": "In–In at 3.34 Å, against 3.73 in the perfect film"}, "from_the_chosen_site_Å": 3.23, "film's_change": {"furthest_move": "O by 2.40 Å", "move_over_0.5_Å": "4 O", "bonds_broken": "3 In–O, 1 Hf–O and 4 Zn–O", "bonds_made": "2 In–O and 3 Zn–O"}, "atoms_within_3.5_Å_xyz": "H 0.00 0.00 0.00; O 0.15 0.96 -0.22; O -0.61 -1.59 0.24; O -0.89 0.30 2.11; In 2.28 1.08 0.27; Hf -2.36 -0.48 0.88; In -0.71 -1.71 -1.84; O 2.13 -0.79 1.39; O -2.45 -0.51 -1.17; In -0.37 1.85 -2.11; Hf -0.82 2.32 1.40; In 0.67 -2.56 1.48; O -0.29 0.01 -3.11; O -2.62 1.57 0.78; O 1.26 2.25 1.86", "H's_wavenumbers_cm⁻¹": [3142, 1123, 994], "trapped_electrons'_Kohn–Sham_level_eV": {"r²SCAN": -0.74, "HSE06": -1.31, "DD-PBE0": -1.99, "HISS": -1.78, "HSE06, relaxed": -1.29}, "formation_energy_eV": {"r²SCAN": 0.13, "HSE06": -0.03, "DD-PBE0": -0.36, "HISS": -0.24, "HSE06, relaxed": -0.06}, "of_which_the_images'_correction_in_r²SCAN_eV": 0.05, "to_add_for_a_free_energy_eV": {"for its H, against 0.05 bar of H₂": {"100 °C": 0.44}}, "relaxed_at_+1,_in_r²SCAN_at_the_lower_cutoff": {"over_the_form_given_at_+1_eV": 1.32, "film's_furthest_atom_from_its_first_place_Å": 2.46}}], "level_(+1/−1)_from_the_conduction_edge_eV": {"r²SCAN": 0.53, "HSE06": 0.35, "DD-PBE0": 0.03, "HISS": 0.07, "HSE06, relaxed": 0.33}, "that_level_with_each_form_at_−1_eV": {"searched as H⁻ on metal": {"r²SCAN": 0.65, "HSE06": 0.52, "DD-PBE0": 0.19, "HISS": 0.16, "HSE06, relaxed": 0.49}, "searched as a hydroxyl beside two trapped electrons": {"r²SCAN": 0.53, "HSE06": 0.35, "DD-PBE0": 0.03, "HISS": 0.07, "HSE06, relaxed": 0.33}}, "stable_charge_at_the_conduction_edge,_before_any_hop": {"r²SCAN": "+1", "HSE06": "+1", "DD-PBE0": "+1", "HISS": "+1", "HSE06, relaxed": "+1"}, "those_methods_agree_on_it": true, "notes": ["At charge +1, the film doesn't go back once the defect is undone, but in r²SCAN stays 0.22 eV over where it began.", "In the first form at −1, the film doesn't go back once the defect is undone, but in r²SCAN stays 0.13 eV over where it began.", "In the second form at −1, a start whose charge was trapped further off, and so doesn't count as this defect's, lay 0.1 eV lower in the search.", "In the second form at −1, the film doesn't go back once the defect is undone, but in r²SCAN stays 1.60 eV over where it began."], "note_on_the_runs": "A run of rough relaxations has up to four, with the time of all and the steps of the longest.", "run_times": ["rough r²SCAN relaxations of a search, in our DFT code, 58 runs (145 to 146 atoms): 78 to 1,906 s each on 4 vCPUs (AMD EPYC, Intel Xeon).", "relaxations with a learned potential, and not DFT, 2 runs (146 atoms): 8 to 10 s each on one shared H100.", "r²SCAN relaxation and single point, in our DFT code, 7 runs (145 to 146 atoms): 275 to 600 s each on 8 vCPUs (AMD EPYC, Intel Xeon).", "single points in HSE06, DD-PBE0, HISS, with the search for lower states, in our DFT code, 4 runs (145 to 146 atoms): 43 to 96 s each on one H100.", "HSE06 relaxation and single point, in our DFT code, 4 runs (145 to 146 atoms): 24 to 54 s each on one H100.", "r²SCAN force constants by finite differences, in our DFT code, 3 runs (146 atoms): 288 to 663 s each on 8 vCPUs (Intel Xeon).", "the molecule H₂ in each method, in our DFT code (2 atoms): 128 s on 8 vCPUs (AMD EPYC).", "single points in r²SCAN, HSE06, DD-PBE0, HISS, with the search for lower states, in our DFT code (145 atoms): 110 s on one H100.", "single points in HSE06, with the search for lower states, in our DFT code (145 atoms): 35 s on one H100."]}